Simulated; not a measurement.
{"formula": "Cs2KNaSe2", "space_group": "Ibam", "property": "band gap", "method": {"name": "HSE06, without phonons or spin–orbit coupling, but for the values that name the coupling", "program": "dft", "known_error": "In our tests on 150 semiconductors to which it gave 1 to 4 eV, HSE06 missed the measured gap by 0.3 eV on average, and was up to about 1 eV too narrow in ionic ones."}, "notes": ["The change that spin–orbit coupling makes to the gap is from HSE06 made self-consistent with it.", "In our tests on 16 gaps under 4 eV, HSE06 with the coupling was 0.2 eV narrower than measured on average, and it can be 1 eV narrower in an ionic crystal.", "Coordinates of k are in the reciprocal axes of the conventional cell."], "values": {"band_gap_eV": 3.08, "gap_type": "indirect", "valence_top_at": "zone-boundary point k = (0, 1, 0)", "conduction_bottom_at": "Γ", "least_direct_gap_eV": 3.14, "least_direct_gap_at": "Γ", "band_gap_with_spin_orbit_eV": 2.96, "least_direct_gap_with_spin_orbit_eV": 3.05}, "structure": {"cell": {"a": 7.313, "b": 16.366, "c": 7.18}, "sites": [["Cs", "8j", 0.2473, 0.3234, 0], ["K", "4a", 0, 0, 0.25], ["Na", "4b", 0.5, 0, 0.25], ["Se", "8j", 0.2251, 0.6048, 0]], "relaxed_in": "r²SCAN+rVV10", "starting_structure": "a calculated one from the Alexandria database"}, "ground_state": {"method": "r²SCAN+rVV10", "program": "dft", "energy_above_hull_meV_per_atom": 21, "band_gap_eV": 2.67, "magnetic_order": "none"}, "run_times": {"this_property": ["HSE06 single point with band energies, 2 runs (12 atoms): 10 s (9 k-points, bands at 5 k-points) and 27 s (32 k-points, bands at 3 k-points) on 16 vCPUs.", "r²SCAN+SOC single point with band energies (12 atoms, 16 k-points, with a search for the band edges over many further k-points): 47 s on 16 vCPUs (Intel Xeon).", "HSE06+SOC single point with band energies (12 atoms, 9 k-points, bands at 1 k-point): 65 s on 16 vCPUs (Intel Xeon).", "r²SCAN single point, 2 runs (12 atoms): 14 s (32 k-points) and 27 s (96 k-points) on 4 vCPUs (Intel Xeon).", "r²SCAN single point with band energies, 2 runs (12 atoms, 32 k-points): 31 s (bands at 8 k-points) and 47 s (bands at 30 k-points) on 4 vCPUs (Intel Xeon).", "Together these used 48 vCPU-minutes."]}}